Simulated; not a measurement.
{"formula": "MoBr3", "space_group": "Pmmn", "property": "relaxed structure and ground state", "method": {"name": "vdW-DF-cx", "program": "VASP 6.6.1", "in_general": "The crystal is relaxed with density functional theory in VASP, a plane-wave PAW code, using vdW-DF-cx, a nonlocal van der Waals functional, with spin. DFT starts from a learned potential's guess (PET-MAD or PET-OMat) where that lies near the starting structure, and from the starting structure too where the guess goes far. A few collinear magnetic orders are tried wherever a moment survives, and the relaxation keeps the starting symmetry unless such an order lowers it. All this is at 0 K, for perfectly ordered crystals, without zero-point energy, spin–orbit coupling or a Hubbard U. VASP gives the energies, forces and stresses, and our own optimiser moves the atoms and the cell, with the stress corrected for the finite cutoff."}, "structure": {"origin_choice": 2, "cell": {"a": 5.985, "b": 11.42, "c": 6.608}, "sites": [["Mo", "4f", 0.027, 0.25, 0.2419], ["Br", "2a", 0.25, 0.25, 0.9112], ["Br", "2b", 0.25, 0.75, 0.4541], ["Br", "4e", 0.25, 0.084, 0.4068], ["Br", "4e", 0.25, 0.5977, 0.9099]], "relaxed_in": "vdW-DF-cx", "starting_structure": "a measured one from the Crystallography Open Database", "before_relaxation": {"space_group": "Pmmn", "origin_choice": 2, "cell": {"a": 6.077, "b": 11.442, "c": 6.605}, "sites": [["Mo", "4f", 0.0135, 0.25, 0.2461], ["Br", "2a", 0.25, 0.25, 0.9273], ["Br", "2b", 0.25, 0.75, 0.4427], ["Br", "4e", 0.25, 0.0896, 0.4069], ["Br", "4e", 0.25, 0.5955, 0.9082]]}}, "values": {"volume_Å3_per_atom": 28.23, "density_g_per_cm3": 4.94, "formation_energy_eV_per_atom": -0.537, "band_gap_eV": 1.1, "least_direct_gap_eV": 1.16, "magnetic_order": "antiferromagnetic", "net_spin_moment_μB_per_formula_unit": 0.0, "largest_atomic_spin_moment_μB": 1.47}, "measured": ["Measured at 298 K: a = 6.077 Å, b = 11.442 Å and c = 6.605 Å (Merlino et al., Chemistry of Materials, 2004; COD 4000455). The relaxed volume is 1.7% smaller. In the measured cell, the relaxed fractional coordinates put every atom within 0.11 Å of its measured place. One Mo atom's nearest Mo in the measured crystal lies at 2.87 Å, and in the relaxed one those two lie 2.67 Å apart. Either the calculation or the measurement may be at fault, since published coordinates are often much less sure than the cell."], "notes_on_the_results": {"notes": ["Relaxed MoBr₃: space group Pmmn, 16 atoms in the primitive cell, 28.23 Å³ per atom, 4.94 g/cm³", "Neighbours: Mo has 6 Br (3 at 2.56 and 3 at 2.60 Å) and 2 Mo at 2.67 and 3.32 Å [MoBr₆ octahedron, angles 84 to 95°]. Br1 has 2 Mo at 2.56 Å (63° apart). Br2 has 2 Mo at 2.60 Å (79° apart). Br3 has 2 Mo at 2.56 Å (63° apart). Br4 has 2 Mo at 2.60 Å (79° apart).", "The strongest bonds, judged by their lengths, form chains, and the shortest contact between those is Br–Br at 3.76 Å.", "DFT ends in this structure both from the starting structure and from a learned potential's guess.", "Formation energy: −0.537 eV per atom, from bcc Mo (space group Im-3m) and solid Br₂ (space group Cmce).", "Magnetism: antiferromagnetic, with no net moment. Spins are opposed in all of the Mo–Mo pairs at 2.67 Å and in all at 3.32 Å. The spins form alternating (110) layers, 2.4 to 2.9 Å apart. The moments within atomic spheres, whose radii are about 0.4 of each atom's shortest bond and so grow with it, are Mo ±1.47 μB.", "This is the lowest state found from 28 collinear starts. On one structure close to the final one, rougher runs with fewer k-points give the states these energies in meV per Mo, by the share of Mo–Mo pairs that are opposed: this order (all at 2.67 Å, all at 3.32 Å, all at 6.55 Å and none at 6.61 Å), −86; all at 2.67 Å, all at 3.32 Å, half at 6.55 Å and none at 6.61 Å, −85; all at 2.67 Å, all at 3.32 Å, all at 6.55 Å and all at 6.61 Å, −85; all at 2.67 Å, all at 3.32 Å, none at 6.55 Å and none at 6.61 Å, −84; parallel, 0. With each relaxed and with the full k-points, this state lies 56 meV per Mo below the state without moments. The list leaves out further states, from −74 up.", "Band gap (vdW-DF-cx): 1.10 eV, indirect, from Γ to the zone-boundary point k = (0.5, 0.5, 0.5). The least direct gap is 1.16 eV, at Γ. Here k is in the reciprocal axes of the conventional cell."]}, "run_times": {"this_calculation": ["VASP, vdW-DF-cx single point, 60 runs: from 40 s (16 atoms, 24 k-points, light settings) to 22 min (32 atoms, 12 k-points, spin-polarised, light settings) on 32 vCPUs, summing to 3.7 h.", "The learned potential PET-OMat, finite-difference Hessian to precondition DFT's relaxation, 20 runs: from 7 s to 11 s (both of those: 16 atoms) on 4 vCPUs (Intel Xeon), summing to 2.8 min.", "VASP, vdW-DF-cx relaxation, 20 runs: from 4.1 min (16 atoms, 48 k-points, 3 steps) to 63 min (32 atoms, 12 k-points, spin-polarised, 9 steps) on 32 vCPUs, summing to 4.0 h.", "VASP, vdW-DF-cx single point with band energies (16 atoms, 48 k-points, bands at 91 k-points, spin-polarised): 7.3 min on 32 vCPUs (AMD EPYC).", "Together these used 251 vCPU-hours."]}}